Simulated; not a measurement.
{"formula": "BaLa2PdO5", "space_group": "P4/mbm", "property": "point defect", "of": {"defect": "N on O's site", "site": ["O", "8k", 0.3581, 0.8581, 0.2448]}, "method": {"name": "r²SCAN supercell at one k-point, searched from several starting structures in PBEsol, corrected for its size, and set against HSE06's band edges", "program": "VASP 6.6.1, with our DFT code for the band edges and the permittivity, and pydefect 0.10.1 for the correction", "known_error": "Twenty-four acceptors' levels were 0.26 eV from measured ones on average, and mostly too deep; formation energies were 0.5 eV off for Schottky and Frenkel pairs, nearly all in halides, and a like calculation of neutral oxygen vacancies was 0.8 eV off."}, "notes": ["N₂ and O₂ are taken as no richer than at 1000 K and 1 bar, and all else is at 0 K.", "Each charge's spin was chosen in PBEsol, at a k-point that splits degenerate levels, so a higher one may be the true one. Only the nearest neighbours are listed, so longer bonds may be left out. In such a compound of Pd, HSE06's gap may be too wide as well as too narrow, and the levels' depths err with it. The edges' error also passes into the formation energies of charged states, and of those with a shallow or localised carrier.", "The remaining notes are on the crystal's structure and ground state.", "In our tests on compounds of Rh, Ir, Pd, Pt or Au with oxygen or a halogen, the gap in r²SCAN was typically 30 to 50% narrower than HSE06's, which may itself be too wide."], "structure": {"cell": {"a": 6.886, "c": 5.939}, "sites": [["Ba", "2a", 0, 0, 0], ["La", "4h", 0.1747, 0.6747, 0.5], ["Pd", "2d", 0, 0.5, 0], ["O", "2b", 0, 0, 0.5], ["O", "8k", 0.3581, 0.8581, 0.2448]], "relaxed_in": "r²SCAN", "starting_structure": "a calculated one from the Open Quantum Materials Database"}, "values": {"host_band_gap_eV": 4.27, "stable_charges": null, "transition_levels": [{"charges": "+1/0", "above_valence_band_eV": null, "below_conduction_band_eV": null}, {"charges": "0/-1", "above_valence_band_eV": null, "below_conduction_band_eV": null}], "formation_energy_with_fermi_level_at_valence_band_top_eV": {"+1": null, "0": 3.37, "-1": 5.21}, "formation_energy_with_fermi_level_in_mid_gap_eV": 3.07, "growth_for_these_energies": {"favours_the_defect": "most", "chemical_potentials_from_elements_at_0_K_eV": {"N": -1.03, "O": -2.04}, "in_equilibrium_with": ["N₂ gas at 1000 K and 1 bar", "elemental Pd", "solid BaLa₂O₄ from the Materials Project"]}, "unpaired_electrons": {"+1": null, "0": 1, "-1": 0}, "capture_of_a_carrier": {"charge_before": 0, "captures": "electron", "zero_phonon_line_eV": 2.43, "relaxation_energy_eV": 0.75, "mean_phonon_energy_meV": 51, "huang_rhys_factor": null, "classical_barrier_to_nonradiative_capture_eV": null, "emission_peak_if_radiative_eV": 1.68, "emission_width_at_300_K_eV": 0.53}}, "ground_state": {"method": "r²SCAN", "program": "our DFT code", "energy_above_hull_meV_per_atom": 0, "magnetic_order": "none"}, "notes_on_the_results": {"notes": ["Charges from +1 to −1 were calculated, in a supercell of 72 atoms whose images lie 11.4 Å apart. There, at one mean-value k-point, away from Γ, VASP relaxed eight defect structures with PBEsol, and then, with r²SCAN, the best at each charge that the defect held. A relaxation stops, often at its first step in the second functional, once it is predicted to gain under 4 meV more in the first or 8 meV in the second, and that gain is counted. One that runs out of steps may have up to 50 meV left. The size correction (after Kumagai and Oba) uses a static permittivity of 26 to 31 by axis. Of two sites it is on the one that is lowest at a charge of −1, by 0.98 eV in PBEsol. Its other charges were started only there, and on another site its levels may differ.", "Aligned by the mean electrostatic potential, HSE06's valence-band top lies 0.90 eV below r²SCAN's, and its conduction-band bottom 0.59 eV above r²SCAN's, whose gap is 2.78 eV with the supercell's settings. Unless it is said below, a deep level stays put while those edges move, so its depth changes by that edge's shift.", "At a charge of −1, it has 1 Pd at 1.98 Å and 3 La at 2.28 to 2.66 Å, where O had 1 Pd at 2.01 Å and 3 La at 2.34 to 2.67 Å. At a charge of 0, with one unpaired electron and 83% of the atoms' spin on one N and one Pd, it has 1 Pd at 1.92 Å and 3 La at 2.42 to 2.74 Å, where O had 1 Pd at 2.01 Å and 3 La at 2.34 to 2.67 Å. At a charge of +1, with two unpaired electrons and 81% of the atoms' spin on one N and one Pd, it has 1 Pd at 1.83 Å and 3 La at 2.57 to 2.84 Å, where O had 1 Pd at 2.01 Å and 3 La at 2.34 to 2.67 Å.", "At a charge of 0 the defect can capture an electron from the conduction-band bottom, which frees 2.43 eV. The atoms then move, by 2.5 amu^½ Å in mass-weighted distance, and give 0.75 eV to phonons, so the emission peaks at 1.68 eV. Of that relaxation, 0.29 eV is the correction for the cell's size, mostly for the ions' polarisation beyond it. The motion and its forces are only those within the cell. By the forces that set off that motion, the phonons' mean energy is 51 meV. That makes the band 0.46 eV wide at half its height in the cold, and 0.53 eV at 300 K. The classical barrier to capture and the Huang–Rhys factor are too sensitive to the small forces that were left on the initial structure to be given. Any error in HSE06's gap passes into these energies. Stiff modes rule the phonons' mean energy, so a Huang–Rhys factor made from it would be a lower bound. The electron is taken from its band's edge, though by this method it first traps itself in this crystal, by 1.02 eV, which would lower the zero-phonon line by as much. In our tests in GaN, this method's emission peaks were 0.15 to 0.9 eV too low.", "This method gives each carrier all of its band edge's move from r²SCAN to HSE06, or none of it, though a carrier may really take a part. Carriers that several atoms near the defect share are given none, which may leave the calculated state too low at a charge of +1 and 0. So the energy at a charge of +1 turns on that, and isn't settled. That leaves the list of stable charges and the level (+1/0) unsettled.", "With two or more holes, this defect may have a lower structure than the search found, since the atoms around it can then bond or move in more ways than were tried. So the values that this is likeliest to change aren't given, and the others are for the structures that were found."]}, "run_times": {"this_property": ["Our DFT code, r²SCAN single point (18 atoms, 36 k-points): 6 s on 4 vCPUs (AMD EPYC).", "Our DFT code, HSE06 single point with band energies (18 atoms, 36 k-points, bands at 4 k-points): 97 s on 16 vCPUs (AMD EPYC).", "Our DFT code, r²SCAN single point with band energies (18 atoms, 5×5×5 k-mesh, bands at 4 k-points): 9 s on 4 vCPUs (AMD EPYC).", "Our DFT code, r²SCAN DFPT Γ-point phonons, permittivity and Born charges with their ground state (18 atoms, 48 k-points, further k-points of its own for the field's response): 34 s on 16 vCPUs (AMD EPYC).", "pydefect, finite-size charge corrections, 15 runs: 2 to 3 s each on 4 vCPUs (AMD EPYC), summing to 38 s.", "Its runs, timed or not, include those on the perfect crystal, and any on an element, but not those behind its hull of competing phases."]}}